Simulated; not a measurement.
{"formula": "ScNi4B", "space_group": "P6/mmm", "property": "relaxed structure and formation energy", "method": {"name": "r²SCAN", "program": "dft", "known_error": "On alloys and other crystals with few anions or none in our tests, it missed measured formation enthalpies by 0.05 eV per atom and volumes by 1.5% on average. Its competing phases and elements may have used any of our builds. Put on one zero, their energies agreed within 0.13 meV per atom in nine of ten, but about one magnetic run in fifty ended in another state."}, "notes": ["A learned potential took the relaxation's first steps, and DFT finished it. No distortion of lower symmetry was looked for, except any that an order of spins or orbitals brings, so the crystal may be unstable against one.", "The hull is built from a list of measured and predicted phases of these elements, in the same method. Most of those were relaxed by a learned potential and then loosely by DFT, which in a few left the potential's cell as it was.", "In our tests the cohesive energies of 22 transition metals missed by 0.4 eV per atom on average, and a compound carries its elements' errors in proportion.", "The states at the Fermi level are averaged over about 0.1 eV.", "A label such as Sc1 counts that element's sites, in the structure's order.", "The formation energy is relative to hcp Sc (ferromagnetic in r²SCAN, unlike the real metal; the moments lower that metal by about 40 meV per Sc atom), ferromagnetic fcc Ni and α-rhombohedral B.", "Our list of phases has no other structure of this formula, so none was compared."], "structure": {"cell": {"a": 4.813, "c": 6.838}, "sites": [["Sc", "1a", 0, 0, 0], ["Sc", "1b", 0, 0, 0.5], ["Ni", "2c", "1/3", "2/3", 0], ["Ni", "6i", 0.5, 0, 0.2907], ["B", "2d", "1/3", "2/3", 0.5]], "relaxed_in": "r²SCAN", "before_relaxation": {"source": "a calculated one from the Alexandria database", "space_group": "P6/mmm", "cell": {"a": 4.864, "c": 6.899}, "sites": [["Sc", "1a", 0, 0, 0], ["Sc", "1b", 0, 0, 0.5], ["Ni", "2c", "1/3", "2/3", 0], ["Ni", "6i", 0.5, 0, 0.2922], ["B", "2d", "1/3", "2/3", 0.5]]}}, "values": {"formation_energy_eV_per_atom": -0.448, "energy_above_hull_meV_per_atom": 18, "cohesive_energy_eV_per_atom": 5.25, "band_gap_eV": 0.0, "states_at_fermi_level_per_eV_per_atom": 0.42, "unenhanced_sommerfeld_coefficient_mJ_per_K2_per_mol_of_atoms": 0.98, "density_g_per_cm3": 7.03, "volume_Å3_per_atom": 11.43, "magnetic_order": "none", "dimensions_of_bonding": 3, "is_polar": false, "nearest_neighbours_Å": {"Ni–B": 1.99, "Ni–Ni": 2.41, "Sc–B": 2.78, "Sc–Ni": 2.78}, "neighbours": {"Sc1": "18 Ni (6 at 2.78 and 12 at 3.12 Å) and 2 Sc at 3.42 Å", "Sc2": "6 B at 2.78 Å, 12 Ni at 2.80 Å and 2 Sc at 3.42 Å", "Ni1": "9 Ni (6 at 2.43 and 3 at 2.78 Å) and 3 Sc at 2.78 Å", "Ni2": "2 B at 1.99 Å (88° apart), 6 Ni (4 at 2.41 and 2 at 2.43 Å) and 4 Sc (2 at 2.80 and 2 at 3.12 Å) [1 more Ni at 2.86 Å]", "B": "6 Ni at 1.99 Å and 3 Sc at 2.78 Å [BNi₆Sc₃ tricapped trigonal prism]"}, "lowest_mixture_of_other_formulas": [{"formula": "Sc3Ni20B6", "space_group": "Fm-3m", "share_of_atoms": 0.5, "formation_energy_eV_per_atom": -0.429, "structure_is_from": "the Materials Project"}, {"formula": "Sc2Ni6B", "space_group": "Fm-3m", "share_of_atoms": 0.362, "formation_energy_eV_per_atom": -0.487, "structure_is_from": "OQMD"}, {"formula": "Sc3Ni7B2", "space_group": "P6_3/mmc", "share_of_atoms": 0.138, "formation_energy_eV_per_atom": -0.551, "structure_is_by_analogy": true}], "energy_above_that_mixture_meV_per_atom": 18}, "notes_on_the_results": {"notes": ["The relaxed crystal is itself among the listed phases, one built by analogy with a form of LuNi₄B.", "No lower state came from starting with parallel or opposed spins."]}, "run_times": {"relaxation_and_ground_state": ["The learned potential PET-OMat, first guess at the structure, which DFT may not use (12 atoms): 9 s on 4 vCPUs (AMD EPYC).", "r²SCAN single point, 9 runs (12 atoms): from 8 s (320 k-points, light settings) to 17 s (320 k-points, spin-polarised, light settings) on 4 vCPUs (AMD EPYC), summing to 1.8 min.", "r²SCAN single point, 4 runs (24 atoms, spin-polarised, light settings): from 12 s (192 k-points) to 31 s (256 k-points) on 16 vCPUs (AMD EPYC), summing to 77 s.", "r²SCAN relaxation, 2 runs (12 atoms): 8 s (384 k-points, 5 steps) and 12 s (800 k-points, 4 steps) on 16 vCPUs (AMD EPYC).", "r²SCAN single point with band energies (12 atoms, 384 k-points, bands at 152 k-points): 9 s on 16 vCPUs (AMD EPYC).", "Together these used 36 vCPU-minutes."]}}